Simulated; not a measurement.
{"formula": "Ca2Pb", "space_group": "Pnma", "property": "point defect", "of": {"defect": "In on Pb's site"}, "method": {"name": "DD-RSH-CAM supercell at one k-point, with the atoms held where r²SCAN left them after a search in PBEsol, and corrected for its size", "program": "VASP 6.6.1, with our DFT code for the band gap and the permittivities, and pydefect 0.10.1 for the correction", "known_error": "Four deep acceptors' levels were 0.4 to 1.2 eV deeper than measured."}, "notes": ["Charges from +1 to −1 were calculated, in a supercell of 48 atoms whose images lie 12.5 Å apart. There, at one mean-value k-point, away from Γ, VASP relaxed eight defect structures with PBEsol, and then, with r²SCAN, the best at each charge that the defect held. A relaxation stops, often at its first step in the second functional, once it is predicted to gain under 4 meV more in the first or 8 meV in the second, and that gain is counted. One that runs out of steps may have up to 50 meV left. The size correction (after Kumagai and Oba) uses a static permittivity of 23 to 28 by axis, from our DFT code's perturbation theory with r²SCAN. That functional gives this crystal a direct gap of only 0.31 eV, so the permittivity is a rough one, from a coarse k-mesh that avoids the points of high symmetry.", "Only the nearest neighbours are listed, so longer bonds may be left out.", "A shallow level's depth isn't the hybrid's own, since the model takes its mass and permittivity from the study in r²SCAN.", "The remaining notes are on the crystal's structure and ground state.", "The ground state's two gaps alone don't show whether spin–orbit coupling has inverted the bands.", "Without spin–orbit coupling, the gap in r²SCAN of a compound of Pb, Bi or Po can be far wider than the real one, as it is in PbTe and Bi₂Te₃.", "With spin–orbit coupling a gap in r²SCAN is usually too narrow, unless the bands are inverted, so it needn't be nearer the real one than the gap without."], "caution": "Some of these results are doubtful; see the notes after them.", "values": {"host_band_gap_eV": 0.27, "stable_charges": [0, -1], "transition_levels": [{"charges": "0/-1", "above_valence_band_eV": 0.0, "below_conduction_band_eV": 0.27, "kind": "shallow acceptor"}]}, "structure": {"cell": {"a": 7.991, "b": 5.111, "c": 9.581}, "sites": [["Ca", "4c", 0.021, 0.25, 0.184], ["Ca", "4c", 0.1575, 0.25, 0.5717], ["Pb", "4c", 0.2507, 0.25, 0.8928]], "relaxed_in": "r²SCAN", "starting_structure": "a calculated one from the Materials Project"}, "ground_state": {"method": "r²SCAN", "program": "our DFT code", "energy_above_hull_meV_per_atom": 0, "magnetic_order": "none"}, "notes_on_the_results": {"notes": ["Those differ slightly, which adds to the error of any difference between the runs, and can by itself fail a check.", "VASP then ran DD-RSH-CAM on two of the defect's structures and on the perfect cell, with the atoms held. Those are the states that were stable in r²SCAN or might become so, and the hybrid hasn't tested any other charge. The valence-band top is the perfect cell's highest level, moved by r²SCAN's step from its k-point to the true top, and the gap of 0.3 eV is DD-RSH-CAM's by our DFT code. These values leave out spin–orbit coupling, which narrows the ground state's gap by 0.12 eV. DD-RSH-CAM's share of exact exchange falls from 100% at short range to 6% at long range, which is the inverse of the crystal's electronic permittivity, and is half way between at 0.4 Å.", "As the Fermi level rises through the gap, the defect's charge goes from 0 to −1. (0/−1) is shallow: no deeper state of its hole was found, and a hydrogen-like model with a calculated band mass of 0.23 free-electron masses binds it by under 0.01 eV. No positive state was found to be stable in the gap.", "Counting from the valence-band top, the study from r²SCAN's energies, in HSE06's gap of 0.4 eV, has (0/−1) shallow, under 0.01 eV from the valence-band top by a hydrogen-like model.", "At a charge of −1, it has 9 Ca at 3.13 to 3.70 Å, where Pb had 9 Ca at 3.16 to 3.72 Å.", "In DD-RSH-CAM some of the charge is in a band at a charge of 0, so that state is left out.", "These further numbers aren't settled. A state at a charge of 0 isn't counted, since some of the charge is in a band. If it is counted, then by DD-RSH-CAM's own states, at 0 and −1, (0/−1) lies 0.11 eV above the valence-band top. The energy of so spread a hole depends on the cell. At its one k-point, the perfect crystal's highest filled level lies 0.18 eV below the valence-band top, and the hole gains up to 0.11 eV by exchange with itself."]}, "run_times": {"this_property": ["Our DFT code, r²SCAN DFPT permittivity and Born charges with their ground state (12 atoms, 108 k-points, further k-points of its own for the field's response): 94 s on 16 vCPUs (AMD EPYC).", "Our DFT code, RPA@r²SCAN dielectric matrix at one q-point with its ground state (12 atoms, 2 k-points, 1,633 empty bands, 150 eV screening cutoff): 59 s on 16 vCPUs (AMD EPYC).", "Our DFT code, DD-RSH-CAM single point (12 atoms, 54 k-points): 3.7 min on 16 vCPUs (AMD EPYC).", "Our DFT code, DD-RSH-CAM's screened stand-in single point with band energies (12 atoms, 54 k-points, bands at 3 k-points): 4.8 min on 16 vCPUs (AMD EPYC).", "Our DFT code, r²SCAN single point (12 atoms, 24 k-points): 11 s on 4 vCPUs (AMD EPYC).", "Our DFT code, HSE06 single point with band energies (12 atoms, 54 k-points, bands at 3 k-points): 3.8 min on 16 vCPUs (AMD EPYC).", "Our DFT code, r²SCAN single point with band energies (12 atoms, 54 k-points, bands at 4 k-points): 16 s on 4 vCPUs (AMD EPYC).", "Our DFT code, r²SCAN DFPT permittivity and Born charges with their ground state (12 atoms, 45 k-points): 4.2 min on 16 vCPUs (AMD EPYC).", "Our DFT code, r²SCAN DFPT Γ-point phonons with their ground state (12 atoms, 45 k-points): 14 min on 16 vCPUs (AMD EPYC).", "pydefect, finite-size charge corrections, 8 runs: 2 to 3 s each on 4 vCPUs, summing to 17 s.", "Its runs, timed or not, include those on the perfect crystal, and the semilocal search for the defect's structures."]}}